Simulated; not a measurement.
{"material": "amorphous SiO₂/largely crystalline HfO₂ with an oxide layer of 75% Pm and 25% Sn", "family": "dipole layers between amorphous silica and largely crystalline hafnia", "design": {"dopant": "Sn", "codopant": "Pm", "share": 75}, "added_cations_1e14_per_cm2": {"Pm": 5.44, "Sn": 1.81}, "method": "Learned potentials made this structure. NEP89 quenched the two films, and PET-MAD relaxed them, and then, with every mass set to 25 u, melted the middle of the stack at 5000 K, held it at 3200 K for 4.5 ps, cooled it to 1400 K in 9 ps and then to 100 K, and relaxed it. r²SCAN in our DFT code at 500 eV (PAW, Γ point, dipole correction) then relaxed it for up to 12 steps, towards 0.12 eV/Å. Atoms tagged 0 stayed where the potentials put them, and those tagged 2 moved as one body. The undoped stacks' and crystalline oxides' values were calculated beforehand in our DFT code, with the same PAW files. A threshold shift is the vacuum step of a blank, which is the same stack with a layer of HfO₂, less this stack's. The learned potential is poor for open 4f shells, so it melted La in place of Pm, and only the DFT relaxation tells the two apart. There Pm is trivalent, with its 4f electrons held in the core, so their levels are left out of the gap.", "check_against_measurements": "This method missed its check: for six elements, differences between mean shifts were 0.32 V off, where 0.25 was allowed and predicting no change gives 0.44. That supports a large change's direction, and not its size. The other quantities are unchecked. No measured shift was compared for Pm. No measured shift was compared for Sn.", "limits": "There is no silicon channel, gate metal or fixed charge, and the layer was put at the interface by hand. The potentials have no explicit long-range electrostatics. PET-MAD's energies favour large dipoles more than r²SCAN's do, so it probably exaggerates differences between layers. The slab's free faces can set its gap. The melt's height is fixed by an assumed volume for each oxide, which the added thickness mostly repeats.", "note": "This is one small glass. Its step scatters from glass to glass by 0.6 to 1.2 V, depending on the layer, so only the mean of many is a prediction. A state's shares are as our DFT code divides it among the atoms, and another division would give other shares.", "caution": "Some of these results are doubtful; see the notes after them.", "zero_of_the_shifts": "The blank only adds HfO₂ to HfO₂, which should shift nothing, yet its vacuum step lies 0.26 ± 0.05 V from that of the stack with no layer, for an unknown cause. So the zero of these shifts is unsure by about that much, and those from the blank were mostly more negative than the measured ones.", "threshold_shift_of_all_cells_V": {"mean": -0.425, "standard_error": 0.08, "cells": 123, "mean_from_the_stack_with_no_layer": -0.168}, "r2SCAN": {"vacuum_step_hafnia_less_silica_eV": -1.52, "slab_gap_eV": 4.063, "highest_filled_state_shares": {"Si": 0.03, "O": 0.94, "Hf": 0.0, "Pm": 0.02, "Sn": 0.0}, "lowest_empty_state_shares": {"Si": 0.01, "O": 0.57, "Hf": 0.21, "Pm": 0.04, "Sn": 0.17}, "threshold_shift_V": 0.668, "largest_force_left_eV_per_angstrom": 0.125, "dopants": {"Pm": {"effective_coordination_number": 5.37, "oxygen_bond_angstrom": 2.378, "share_of_its_oxygens_on_Si": 0.36, "share_of_its_oxygens_on_Hf": 0.61}, "Sn": {"effective_coordination_number": 4.87, "oxygen_bond_angstrom": 2.018, "share_of_its_oxygens_on_Si": 0.3, "share_of_its_oxygens_on_Hf": 0.6}}, "Si_O_Si_bridges": 43, "oxygens_on_one_Si": 10, "O_O_bonds": 0}, "structure_from_the_learned_potentials": {"cell_angstrom": [10.5, 10.5, 30.0], "elements": "Si O Si O O O O O O Si O O O O Si Si O Si O Si O O O O Si O Si Si O O Si O O Si Si Si O O O Si O Si O O O Si Si Si Si O O O O O O O O O O O Si Si O O Si O O Si O O O O O O O Hf Hf O O Hf O O O Hf O O Hf O Hf O O Hf O Hf O O Hf Hf O O Hf O O Hf O O O O Hf Hf Hf O O O O O Hf O Hf O O O O O O O O Hf Hf O O O Hf Hf Hf O O O O O O Hf Hf O Pm O O O Pm Pm Pm O O O O O O O Sn Sn O Pm O O Pm", "tags": "000101000011010100011110011110011111011001010010000110010001110111100011112121111121212121212111112212112121222211122122222112111221221212221222111111111111111111111", "positions_angstrom": [[9.522, 5.212, 6.712], [1.116, 10.161, 7.922], [8.882, 2.516, 6.705], [2.43, 9.919, 11.971], [2.77, 6.05, 5.879], [6.685, 9.586, 14.816], [8.828, 3.955, 5.928], [6.67, 3.954, 9.278], [2.35, 8.626, 5.997], [1.227, 9.735, 6.332], [8.448, 5.629, 15.577], [9.453, 5.182, 12.795], [7.623, 1.512, 6.438], [4.384, 8.233, 10.428], [9.323, 7.994, 6.651], [3.629, 4.443, 9.421], [2.025, 3.406, 5.617], [4.542, 7.228, 9.162], [2.175, 1.933, 7.667], [3.22, 0.657, 11.29], [8.602, 0.652, 10.896], [0.567, 1.151, 10.058], [2.756, 2.078, 11.986], [5.944, 7.46, 8.344], [6.15, 8.318, 6.964], [4.708, 0.158, 11.688], [6.916, 5.487, 15.024], [10.106, 7.699, 9.743], [3.004, 0.598, 9.695], [8.635, 5.38, 8.079], [1.447, 2.0, 6.21], [6.523, 9.64, 10.224], [6.324, 2.302, 11.261], [5.822, 8.46, 14.066], [9.935, 4.902, 11.304], [2.092, 3.641, 11.931], [1.71, 0.561, 5.489], [4.315, 3.018, 9.615], [6.054, 8.456, 12.473], [3.375, 7.465, 6.447], [9.518, 6.581, 5.869], [10.137, 0.864, 11.432], [7.717, 8.217, 6.544], [4.602, 5.708, 9.599], [3.365, 7.484, 8.073], [2.111, 4.739, 6.593], [1.187, 8.923, 11.787], [8.258, 4.146, 9.054], [6.875, 0.624, 7.604], [3.033, 4.495, 7.888], [9.944, 7.774, 8.157], [10.447, 9.897, 12.12], [0.621, 3.824, 11.282], [5.924, 9.937, 7.056], [8.842, 2.826, 8.303], [8.864, 8.575, 10.29], [4.935, 7.755, 5.992], [0.576, 4.932, 7.091], [10.242, 9.147, 5.963], [1.003, 8.343, 10.294], [8.059, 9.939, 9.973], [5.875, 2.635, 9.774], [5.98, 1.523, 8.596], [10.16, 6.223, 10.392], [5.376, 9.239, 11.236], [8.732, 4.103, 10.588], [6.241, 7.008, 14.727], [1.67, 0.915, 8.82], [10.326, 1.927, 6.333], [8.086, 10.448, 8.449], [2.822, 4.569, 10.823], [1.442, 7.801, 12.944], [10.029, 1.882, 12.649], [10.428, 9.461, 19.991], [1.39, 4.779, 24.506], [1.403, 0.081, 19.163], [8.396, 6.224, 22.976], [5.144, 8.53, 19.802], [8.433, 1.144, 20.774], [9.988, 7.551, 20.38], [7.126, 3.16, 18.106], [1.382, 1.499, 20.789], [6.639, 2.388, 22.5], [9.959, 2.603, 20.295], [1.384, 2.335, 24.443], [5.951, 5.112, 16.338], [3.139, 3.631, 24.082], [1.359, 6.735, 20.822], [6.64, 3.638, 24.087], [2.276, 3.94, 19.496], [4.894, 10.029, 24.503], [3.259, 2.536, 20.347], [10.137, 7.631, 22.485], [4.724, 10.339, 19.129], [4.965, 3.337, 19.426], [3.153, 1.221, 18.757], [8.594, 10.315, 19.172], [1.521, 3.905, 17.62], [6.644, 10.358, 22.689], [8.396, 10.036, 24.5], [6.71, 2.429, 20.12], [3.144, 5.102, 22.691], [8.035, 8.654, 20.043], [6.618, 7.203, 20.317], [10.14, 10.357, 22.679], [10.109, 7.055, 18.461], [3.138, 2.381, 22.495], [8.415, 10.088, 17.193], [4.894, 0.972, 22.98], [10.143, 8.885, 24.069], [1.391, 0.969, 22.968], [10.132, 2.385, 22.489], [1.944, 0.163, 14.767], [0.787, 5.486, 16.686], [8.437, 6.291, 20.841], [8.392, 2.343, 24.452], [4.894, 6.22, 22.979], [2.853, 9.428, 19.958], [3.145, 8.883, 24.073], [6.654, 7.636, 22.494], [3.147, 7.629, 22.49], [3.145, 10.354, 22.682], [4.888, 4.781, 24.511], [0.375, 8.15, 15.422], [6.627, 6.5, 18.5], [1.393, 7.588, 24.438], [4.822, 6.28, 20.888], [1.188, 7.532, 17.258], [6.764, 0.408, 16.268], [8.403, 7.592, 24.451], [6.642, 5.108, 22.697], [1.235, 9.579, 17.461], [8.391, 0.976, 22.974], [1.392, 6.215, 22.972], [3.227, 7.468, 20.342], [4.886, 2.338, 24.456], [8.26, 3.642, 20.391], [4.898, 7.589, 24.449], [8.393, 4.786, 24.507], [10.142, 5.102, 22.686], [4.929, 1.168, 20.834], [6.648, 8.886, 24.079], [10.139, 3.632, 24.078], [1.394, 10.029, 24.493], [8.503, 5.14, 18.003], [10.138, 1.204, 18.747], [5.151, 9.694, 17.277], [5.263, 1.86, 16.12], [10.228, 0.467, 15.803], [0.269, 5.912, 14.444], [7.795, 2.674, 12.926], [6.701, 4.419, 13.879], [3.42, 3.842, 16.793], [10.305, 3.828, 18.744], [2.109, 4.071, 13.488], [1.125, 2.412, 16.311], [2.742, 7.271, 15.843], [4.284, 8.779, 14.384], [2.289, 8.737, 14.57], [5.304, 3.462, 17.345], [2.878, 7.053, 18.409], [4.854, 7.348, 17.011], [6.643, 0.695, 18.904], [8.114, 1.412, 15.172], [2.996, 2.246, 14.922]]}, "structure_after_r2SCAN": {"cell_angstrom": [10.5, 10.5, 30.0], "elements": "Si O Si O O O O O O Si O O O O Si Si O Si O Si O O O O Si O Si Si O O Si O O Si Si Si O O O Si O Si O O O Si Si Si Si O O O O O O O O O O O Si Si O O Si O O Si O O O O O O O Hf Hf O O Hf O O O Hf O O Hf O Hf O O Hf O Hf O O Hf Hf O O Hf O O Hf O O O O Hf Hf Hf O O O O O Hf O Hf O O O O O O O O Hf Hf O O O Hf Hf Hf O O O O O O Hf Hf O Pm O O O Pm Pm Pm O O O O O O O Sn Sn O Pm O O Pm", "tags": "000101000011010100011110011110011111011001010010000110010001110111100011112121111121212121212111112212112121222211122122222112111221221212221222111111111111111111111", "positions_angstrom": [[9.522, 5.212, 6.712], [1.116, 10.161, 7.922], [8.882, 2.516, 6.705], [2.421, 9.938, 11.986], [2.77, 6.05, 5.879], [6.552, 10.146, 14.63], [8.828, 3.955, 5.928], [6.67, 3.954, 9.278], [2.35, 8.626, 5.997], [1.227, 9.735, 6.332], [8.061, 6.223, 15.686], [9.406, 5.259, 12.811], [7.623, 1.512, 6.438], [4.365, 8.242, 10.416], [9.323, 7.994, 6.651], [3.65, 4.445, 9.395], [2.025, 3.406, 5.617], [4.542, 7.228, 9.162], [2.175, 1.933, 7.667], [3.194, 0.684, 11.248], [8.571, 0.69, 10.826], [0.562, 1.228, 10.06], [2.711, 2.097, 11.86], [5.944, 7.46, 8.344], [6.15, 8.318, 6.964], [4.699, 0.232, 11.567], [6.568, 6.021, 15.02], [10.106, 7.726, 9.738], [2.985, 0.522, 9.663], [8.635, 5.38, 8.079], [1.447, 2.0, 6.21], [6.516, 9.621, 10.155], [6.357, 2.404, 11.307], [5.655, 8.976, 14.004], [9.976, 4.963, 11.346], [2.16, 3.679, 11.897], [1.71, 0.561, 5.489], [4.331, 3.023, 9.637], [5.994, 8.636, 12.473], [3.375, 7.465, 6.447], [9.518, 6.581, 5.869], [10.052, 0.99, 11.418], [7.717, 8.217, 6.544], [4.625, 5.708, 9.596], [3.365, 7.484, 8.073], [2.111, 4.739, 6.593], [1.115, 9.014, 11.725], [8.258, 4.146, 9.054], [6.875, 0.624, 7.604], [3.033, 4.495, 7.888], [9.944, 7.774, 8.157], [10.426, 10.03, 12.088], [0.619, 3.856, 11.436], [5.924, 9.937, 7.056], [8.842, 2.826, 8.303], [8.855, 8.574, 10.309], [4.935, 7.755, 5.992], [0.576, 4.932, 7.091], [10.242, 9.147, 5.963], [0.987, 8.44, 10.237], [8.055, 9.944, 9.965], [5.892, 2.632, 9.8], [5.98, 1.523, 8.596], [10.226, 6.271, 10.426], [5.346, 9.3, 11.159], [8.778, 4.171, 10.582], [6.0, 7.586, 14.807], [1.67, 0.915, 8.82], [10.326, 1.927, 6.333], [8.086, 10.448, 8.449], [2.746, 4.603, 10.712], [1.247, 7.942, 12.94], [9.824, 1.948, 12.684], [10.186, 10.105, 19.749], [1.129, 5.477, 24.284], [1.159, 0.726, 18.902], [8.134, 6.922, 22.754], [4.876, 9.207, 19.609], [8.192, 1.836, 20.552], [9.74, 8.213, 20.146], [6.824, 3.86, 17.948], [1.135, 2.085, 20.601], [6.378, 3.087, 22.278], [9.773, 3.286, 20.046], [1.123, 3.034, 24.221], [5.455, 5.696, 16.196], [2.878, 4.33, 23.86], [1.102, 7.401, 20.622], [6.379, 4.336, 23.864], [1.796, 4.403, 19.251], [4.632, 10.728, 24.28], [2.97, 3.164, 20.119], [9.876, 8.329, 22.263], [4.497, 10.997, 18.888], [4.661, 4.019, 19.267], [2.924, 1.845, 18.51], [8.381, 10.996, 18.954], [1.136, 4.438, 17.289], [6.382, 11.056, 22.467], [8.135, 10.734, 24.278], [6.474, 3.091, 19.912], [2.882, 5.8, 22.468], [7.793, 9.324, 19.796], [6.348, 7.913, 20.113], [9.879, 11.056, 22.457], [9.886, 7.599, 18.261], [2.877, 3.079, 22.272], [8.276, 10.769, 16.967], [4.632, 1.671, 22.758], [9.882, 9.583, 23.846], [1.13, 1.668, 22.746], [9.871, 3.083, 22.266], [1.716, 0.611, 14.576], [0.571, 6.091, 16.317], [8.171, 6.956, 20.584], [8.13, 3.041, 24.23], [4.632, 6.919, 22.757], [2.603, 10.089, 19.721], [2.884, 9.582, 23.85], [6.392, 8.335, 22.272], [2.886, 8.328, 22.268], [2.884, 11.052, 22.46], [4.626, 5.48, 24.288], [0.106, 8.778, 15.235], [6.308, 7.149, 18.326], [1.132, 8.286, 24.216], [4.563, 6.965, 20.685], [0.972, 8.132, 17.06], [6.595, 0.999, 16.066], [8.142, 8.291, 24.229], [6.381, 5.807, 22.475], [0.965, 10.168, 17.256], [8.13, 1.675, 22.752], [1.131, 6.914, 22.75], [2.97, 8.153, 20.141], [4.625, 3.037, 24.234], [8.035, 4.308, 20.168], [4.637, 8.287, 24.227], [8.132, 5.485, 24.285], [9.881, 5.801, 22.464], [4.685, 1.819, 20.604], [6.387, 9.584, 23.856], [9.878, 4.331, 23.856], [1.133, 10.728, 24.271], [8.165, 5.786, 18.066], [9.922, 1.875, 18.574], [4.975, 10.263, 17.077], [5.059, 2.424, 15.998], [10.028, 0.981, 15.414], [-0.518, 6.695, 14.46], [7.739, 3.2, 12.893], [6.605, 4.972, 13.841], [3.078, 4.254, 16.681], [9.944, 4.459, 18.414], [2.422, 4.093, 13.41], [0.792, 2.851, 16.109], [2.571, 7.939, 15.756], [4.124, 9.362, 14.239], [2.124, 9.216, 14.341], [4.983, 4.044, 17.202], [2.638, 7.649, 18.238], [4.598, 7.965, 16.891], [6.421, 1.36, 18.666], [7.893, 2.032, 14.937], [2.833, 2.578, 14.977]]}, "notes_on_the_results": {"known_limit": "Where our DFT code holds a lanthanide's 4f shell in the core, it uses pslibrary's PAW files with an added f projector. That projector was set by agreement with VASP, so a repeat in VASP isn't wholly independent. "}, "run_times": ["melt and quench of 2 cells with the learned potential PET-MAD, 64 runs (165 atoms): 2,199 to 6,314 s each on 4 vCPUs (AMD EPYC, Intel Xeon).", "r²SCAN relaxation in our DFT code, 126 runs (165 atoms): 157 to 1,215 s each on 16 vCPUs (AMD EPYC, Intel Xeon).", "HSE06 single point in our DFT code, 4 runs (165 atoms): 413 to 1,012 s each on 16 vCPUs (AMD EPYC, Intel Xeon)."]}